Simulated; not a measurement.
{"material": "monolayer WSe₂ on TiN(100)", "family": "contacts to monolayer semiconductors", "design": {"channel": "WSe2", "contact": "TiN", "face": null}, "system": "monolayer WSe₂ on TiN(100)", "channel": "WSe₂", "contact": "TiN", "contact_structure": "rock salt", "contact_face": "(100)", "method": "One unstrained sheet on a slab of the contact, relaxed in r²SCAN+rVV10 by our DFT code, with 0.1 eV of Gaussian smearing, from a structure that the learned potential PET-MAD had chosen and relaxed. The free sheet's HSE06 band edges, with spin–orbit shifts from r²SCAN in VASP, are placed by the electrostatic potential at the sheet's innermost atoms. The values are the cells' weighted mean.", "check_against_measurements": {"summary": "Against published spectra of 18 monolayers on clean conductors (such as those of Bruix et al.), hole barriers were 0.20 eV off (root mean square, and 0.64 at worst), and the change from one channel to another 0.13 eV off, while three monolayer transistors' electron barriers (Xing et al. and Liu et al.) were 0.16 to 0.63 eV under the calculated ones. The change from one contact to another is much less sure: in those spectra it was 0.23 eV off, no better than predicting no change (0.20), and in devices, mostly of thicker flakes that were calculated as one sheet, it was 0.34 eV off against 0.42, a gain that rests on one laboratory's series, with only 5 of 14 large calculated changes measured at half their size or more. One more measured contact gave no result, as its relaxation didn't settle. A later comparison, with one spectrum each of MoSSe, WSSe, PtTe₂, phosphorene, arsenene and PbI₂ (such as that of Sakano et al.), was worse: their hole barriers were 0.38 eV off (0.73 for phosphorene), and a change of channel 0.41 eV, against 0.73 for predicting none. Beyond those, only the dichalcogenides of Mo and W, PtSe₂, InSe and GaSe were compared. The other properties, the metallic compounds and most of the other contacts weren't.", "properties": {"electron barrier": {"bar": "missed, with an error of 0.23 eV in a change of contact in spectra, against 0.20 for predicting no change, though it met the bar in devices and, over all the spectra, for a change of channel", "least_change_taken_as_resolved": "0.45 eV"}, "hole barrier": {"bar": "missed, with an error of 0.23 eV in a change of contact in spectra, against 0.20 for predicting no change, though it met the bar in devices and, over all the spectra, for a change of channel", "least_change_taken_as_resolved": "0.45 eV"}}, "failed": {"a barrier's change between two contacts, against spectra": "an error in a change of 0.23 eV, against a bar of 0.40 and 0.20 for predicting no change, though it beat that against devices"}}, "limits": "This is an ideal, clean and static contact to an undoped sheet, unlike a metal that is evaporated straight onto one. The free sheet's edges are moved rigidly, which leaves out the contact's screening of the gap and the mixing of their states. Barriers read from transistors can be far lower. Only pure Fe, Co and Ni have spin, and no charge density wave is looked for. The sheet can shift one thin slab's work function by up to about 0.3 eV.", "caution": "Some of these results are doubtful; see the notes after them.", "definitions": "The electron barrier is the sheet's conduction edge less the Fermi level, and the hole barrier the Fermi level less its valence edge. The spacing is between the two facing planes of atoms. The work of separation parts the two without letting either relax.", "free_sheet": {"structure": "2H", "lattice_A": [3.299, 3.299], "ionisation_energy_eV": 5.229, "electron_affinity_eV": 3.48}, "values": {"electron_barrier_eV": 0.186, "hole_barrier_eV": 1.564, "work_function_of_slab_underside_eV": 2.808, "vacuum_level_change_on_adding_sheet_eV": 0.891, "rigid_work_of_separation_J_per_m2": 0.749, "spacing_between_outer_planes_A": 2.941}, "cells": [{"contact_thickness": "5 planes", "contact_strains": [-0.0338, -0.0437], "area_A2": 65.97, "weight": 0.5, "values": {"electron_barrier_eV": 0.182, "hole_barrier_eV": 1.567, "work_function_of_slab_underside_eV": 2.78, "vacuum_level_change_on_adding_sheet_eV": 0.914, "rigid_work_of_separation_J_per_m2": 0.76, "spacing_between_outer_planes_A": 2.929}, "largest_force_eV_per_A": 0.007, "structure_from_learned_potential": {"cell_A": [[0.0, 5.714, 0.0], [-11.546, -2.857, 0.0], [0.0, 0.0, 29.071]], "symbols": ["W", "Se", "Se", "W", "Se", "Se", "W", "Se", "Se", "W", "Se", "Se", "W", "Se", "Se", "W", "Se", "Se", "W", "Se", "Se", "Ti", "Ti", "Ti", "Ti", "Ti", "Ti", "Ti", "Ti", "N", "N", "N", "N", "N", "N", "N", "N", "Ti", "Ti", "Ti", "Ti", "Ti", "Ti", "Ti", "Ti", "N", "N", "N", "N", "N", "N", "N", "N", "Ti", "Ti", "Ti", "Ti", "Ti", "Ti", "Ti", "Ti", "N", "N", "N", "N", "N", "N", "N", "N", "Ti", "Ti", "Ti", "Ti", "Ti", "Ti", "Ti", "Ti", "N", "N", "N", "N", "N", "N", "N", "N", "Ti", "Ti", "Ti", "Ti", "Ti", "Ti", "Ti", "Ti", "N", "N", "N", "N", "N", "N", "N", "N"], "positions_A": [[-18.331, 0.947, 20.391], [-18.319, 2.854, 22.06], [-18.31, 2.848, 18.745], [-15.034, 0.953, 20.389], [-15.023, 2.853, 22.064], [-15.006, 2.852, 18.73], [-16.668, 3.808, 20.388], [-16.678, 5.71, 22.062], [-16.694, 5.709, 18.732], [-11.73, 0.955, 20.394], [-11.727, 2.852, 22.071], [-11.719, 2.854, 18.727], [-13.372, 3.803, 20.392], [-13.382, 5.711, 22.06], [-13.387, 5.704, 18.749], [-8.425, 0.954, 20.393], [-8.428, 2.852, 22.07], [-8.438, 2.854, 18.727], [-10.078, 3.801, 20.395], [-10.077, 5.711, 22.061], [-10.076, 5.702, 18.757], [-0.003, -0.001, 15.659], [-2.896, -0.001, 15.649], [-5.782, -0.001, 15.632], [-8.663, -0.001, 15.62], [0.003, 2.856, 15.619], [-2.877, 2.856, 15.629], [-5.762, 2.856, 15.647], [-8.654, 2.856, 15.658], [-10.102, -1.432, 15.771], [-1.442, 1.425, 15.772], [-4.328, 1.428, 15.774], [-7.215, 1.431, 15.776], [-10.102, 1.432, 15.776], [-1.443, 4.289, 15.777], [-4.329, 4.286, 15.774], [-7.215, -1.431, 15.772], [-10.102, 1.428, 13.578], [-1.443, 4.285, 13.578], [-4.33, 4.285, 13.578], [-7.216, -1.428, 13.578], [-10.102, -1.428, 13.578], [-1.443, 1.428, 13.578], [-4.33, 1.428, 13.578], [-7.216, 1.428, 13.578], [-8.659, 2.857, 13.569], [-11.546, -2.857, 13.569], [-2.886, 0.0, 13.569], [-5.773, 0.0, 13.569], [-8.659, 0.0, 13.569], [-11.546, 0.0, 13.569], [-2.886, 2.857, 13.569], [-5.773, 2.857, 13.569], [-8.659, 0.0, 11.425], [-11.546, 0.0, 11.425], [-2.886, 2.857, 11.425], [-5.773, 2.857, 11.425], [-8.659, 2.857, 11.425], [-11.546, 2.857, 11.425], [-2.886, 0.0, 11.425], [-5.773, 0.0, 11.425], [-7.216, 1.428, 11.415], [-10.102, 1.428, 11.415], [-1.443, 4.285, 11.415], [-4.33, 4.285, 11.415], [-7.216, -1.428, 11.415], [-10.102, -1.428, 11.415], [-1.443, 1.428, 11.415], [-4.33, 1.428, 11.415], [-7.216, -1.428, 9.266], [-10.102, -1.428, 9.266], [-1.443, 1.428, 9.266], [-4.33, 1.428, 9.266], [-7.216, 1.428, 9.266], [-10.102, 1.428, 9.266], [-1.443, 4.285, 9.266], [-4.33, 4.285, 9.266], [-5.773, 0.0, 9.271], [-8.659, 0.0, 9.271], [0.0, 2.857, 9.271], [-2.886, 2.857, 9.271], [-5.773, 2.857, 9.271], [-8.659, 2.857, 9.271], [0.0, 0.0, 9.271], [-2.886, 0.0, 9.271], [-5.773, 2.857, 7.232], [-8.659, 2.857, 7.232], [0.0, 0.0, 7.232], [-2.886, 0.0, 7.232], [-5.773, 0.0, 7.232], [-8.659, 0.0, 7.232], [0.0, 2.857, 7.232], [-2.886, 2.857, 7.232], [-4.33, 4.285, 7.0], [-7.216, -1.428, 7.0], [-10.102, -1.428, 7.0], [-1.443, 1.428, 7.0], [-4.33, 1.428, 7.0], [-7.216, 1.428, 7.0], [-10.102, 1.428, 7.0], [-1.443, 4.285, 7.0]]}, "structure_after_dft": {"cell_A": [[0.0, 5.714, 0.0], [-11.546, -2.857, 0.0], [0.0, 0.0, 29.071]], "symbols": ["W", "Se", "Se", "W", "Se", "Se", "W", "Se", "Se", "W", "Se", "Se", "W", "Se", "Se", "W", "Se", "Se", "W", "Se", "Se", "Ti", "Ti", "Ti", "Ti", "Ti", "Ti", "Ti", "Ti", "N", "N", "N", "N", "N", "N", "N", "N", "Ti", "Ti", "Ti", "Ti", "Ti", "Ti", "Ti", "Ti", "N", "N", "N", "N", "N", "N", "N", "N", "Ti", "Ti", "Ti", "Ti", "Ti", "Ti", "Ti", "Ti", "N", "N", "N", "N", "N", "N", "N", "N", "Ti", "Ti", "Ti", "Ti", "Ti", "Ti", "Ti", "Ti", "N", "N", "N", "N", "N", "N", "N", "N", "Ti", "Ti", "Ti", "Ti", "Ti", "Ti", "Ti", "Ti", "N", "N", "N", "N", "N", "N", "N", "N"], "positions_A": [[-18.331, 0.975, 20.302], [-18.313, 2.881, 21.966], [-18.295, 2.872, 18.64], [-15.034, 0.978, 20.301], [-15.014, 2.878, 21.969], [-14.994, 2.876, 18.631], [-16.658, 3.834, 20.301], [-16.679, 5.735, 21.968], [-16.699, 5.733, 18.633], [-11.728, 0.98, 20.3], [-11.72, 2.875, 21.971], [-11.713, 2.879, 18.626], [-13.364, 3.831, 20.302], [-13.378, 5.738, 21.965], [-13.395, 5.728, 18.642], [-8.417, 0.98, 20.3], [-8.428, 2.875, 21.971], [-8.437, 2.879, 18.627], [-10.075, 3.829, 20.303], [-10.073, 5.739, 21.964], [-10.072, 5.727, 18.646], [-0.005, 0.001, 15.668], [-2.9, 0.001, 15.659], [-5.787, -0.0, 15.641], [-8.666, -0.0, 15.624], [0.005, 2.856, 15.623], [-2.872, 2.857, 15.638], [-5.759, 2.858, 15.657], [-8.653, 2.858, 15.668], [-10.102, -1.431, 15.764], [-1.443, 1.426, 15.765], [-4.33, 1.427, 15.766], [-7.217, 1.429, 15.764], [-10.103, 1.43, 15.764], [-1.442, 4.286, 15.764], [-4.329, 4.284, 15.765], [-7.216, -1.43, 15.765], [-10.102, 1.428, 13.601], [-1.443, 4.285, 13.601], [-4.33, 4.285, 13.601], [-7.216, -1.428, 13.601], [-10.102, -1.428, 13.601], [-1.443, 1.428, 13.601], [-4.33, 1.428, 13.601], [-7.216, 1.428, 13.601], [-8.659, 2.857, 13.578], [-11.546, -2.857, 13.578], [-2.886, 0.0, 13.578], [-5.773, 0.0, 13.578], [-8.659, 0.0, 13.578], [-11.546, 0.0, 13.578], [-2.886, 2.857, 13.578], [-5.773, 2.857, 13.578], [-8.659, 0.0, 11.432], [-11.546, 0.0, 11.432], [-2.886, 2.857, 11.432], [-5.773, 2.857, 11.432], [-8.659, 2.857, 11.432], [-11.546, 2.857, 11.432], [-2.886, 0.0, 11.432], [-5.773, 0.0, 11.432], [-7.216, 1.428, 11.44], [-10.102, 1.428, 11.44], [-1.443, 4.285, 11.44], [-4.33, 4.285, 11.44], [-7.216, -1.428, 11.44], [-10.102, -1.428, 11.44], [-1.443, 1.428, 11.44], [-4.33, 1.428, 11.44], [-7.216, -1.428, 9.288], [-10.102, -1.428, 9.288], [-1.443, 1.428, 9.288], [-4.33, 1.428, 9.288], [-7.216, 1.428, 9.288], [-10.102, 1.428, 9.288], [-1.443, 4.285, 9.288], [-4.33, 4.285, 9.288], [-5.773, 0.0, 9.303], [-8.659, 0.0, 9.303], [0.0, 2.857, 9.303], [-2.886, 2.857, 9.303], [-5.773, 2.857, 9.303], [-8.659, 2.857, 9.303], [0.0, 0.0, 9.303], [-2.886, 0.0, 9.303], [-5.773, 2.857, 7.267], [-8.659, 2.857, 7.267], [0.0, 0.0, 7.267], [-2.886, 0.0, 7.267], [-5.773, 0.0, 7.267], [-8.659, 0.0, 7.267], [0.0, 2.857, 7.267], [-2.886, 2.857, 7.267], [-4.33, 4.285, 7.061], [-7.216, -1.428, 7.061], [-10.102, -1.428, 7.061], [-1.443, 1.428, 7.061], [-4.33, 1.428, 7.061], [-7.216, 1.428, 7.061], [-10.102, 1.428, 7.061], [-1.443, 4.285, 7.061]]}}, {"contact_thickness": "6 planes", "contact_strains": [-0.0338, -0.0437], "area_A2": 65.97, "weight": 0.5, "values": {"electron_barrier_eV": 0.189, "hole_barrier_eV": 1.56, "work_function_of_slab_underside_eV": 2.836, "vacuum_level_change_on_adding_sheet_eV": 0.867, "rigid_work_of_separation_J_per_m2": 0.737, "spacing_between_outer_planes_A": 2.953}, "largest_force_eV_per_A": 0.021, "structure_from_learned_potential": {"cell_A": [[0.0, 5.714, 0.0], [-11.546, -2.857, 0.0], [0.0, 0.0, 31.235]], "symbols": ["W", "Se", "Se", "W", "Se", "Se", "W", "Se", "Se", "W", "Se", "Se", "W", "Se", "Se", "W", "Se", "Se", "W", "Se", "Se", "Ti", "Ti", "Ti", "Ti", "Ti", "Ti", "Ti", "Ti", "N", "N", "N", "N", "N", "N", "N", "N", "Ti", "Ti", "Ti", "Ti", "Ti", "Ti", "Ti", "Ti", "N", "N", "N", "N", "N", "N", "N", "N", "Ti", "Ti", "Ti", "Ti", "Ti", "Ti", "Ti", "Ti", "N", "N", "N", "N", "N", "N", "N", "N", "Ti", "Ti", "Ti", "Ti", "Ti", "Ti", "Ti", "Ti", "N", "N", "N", "N", "N", "N", "N", "N", "Ti", "Ti", "Ti", "Ti", "Ti", "Ti", "Ti", "Ti", "N", "N", "N", "N", "N", "N", "N", "N", "Ti", "Ti", "Ti", "Ti", "Ti", "Ti", "Ti", "Ti", "N", "N", "N", "N", "N", "N", "N", "N"], "positions_A": [[-10.09, 0.943, 22.56], [-10.088, 2.853, 24.226], [-10.087, 2.844, 20.921], [-6.796, 0.946, 22.556], [-6.785, 2.853, 24.225], [-6.777, 2.847, 20.91], [-8.436, 3.81, 22.558], [-8.439, 5.708, 24.234], [-8.449, 5.709, 20.891], [-3.499, 0.952, 22.554], [-3.489, 2.852, 24.228], [-3.472, 2.852, 20.895], [-5.134, 3.808, 22.553], [-5.144, 5.709, 24.227], [-5.159, 5.708, 20.896], [-0.196, 0.954, 22.559], [-0.192, 2.852, 24.235], [-0.184, 2.853, 20.892], [-1.838, 3.802, 22.557], [-1.847, 5.71, 24.225], [-1.853, 5.704, 20.912], [0.004, -0.0, 17.782], [-2.877, -0.001, 17.792], [-5.762, -0.0, 17.808], [-8.654, -0.0, 17.818], [-0.003, 2.856, 17.819], [-2.895, 2.856, 17.809], [-5.782, 2.856, 17.793], [-8.662, 2.856, 17.782], [-10.101, -1.424, 17.934], [-1.442, 1.432, 17.934], [-4.328, 1.429, 17.934], [-7.215, 1.426, 17.934], [-10.101, 1.425, 17.934], [-1.442, 4.282, 17.934], [-4.328, 4.285, 17.934], [-7.215, -1.425, 17.934], [-10.102, 1.428, 15.718], [-1.443, 4.285, 15.718], [-4.33, 4.285, 15.718], [-7.216, -1.428, 15.718], [-10.102, -1.428, 15.718], [-1.443, 1.428, 15.718], [-4.33, 1.428, 15.718], [-7.216, 1.428, 15.718], [-8.659, 2.857, 15.748], [-11.546, -2.857, 15.748], [-2.886, 0.0, 15.748], [-5.773, 0.0, 15.748], [-8.659, 0.0, 15.748], [-11.546, 0.0, 15.748], [-2.886, 2.857, 15.748], [-5.773, 2.857, 15.748], [-8.659, 0.0, 13.632], [-11.546, 0.0, 13.632], [-2.886, 2.857, 13.632], [-5.773, 2.857, 13.632], [-8.659, 2.857, 13.632], [-11.546, 2.857, 13.632], [-2.886, 0.0, 13.632], [-5.773, 0.0, 13.632], [-7.216, 1.428, 13.541], [-10.102, 1.428, 13.541], [-1.443, 4.285, 13.541], [-4.33, 4.285, 13.541], [-7.216, -1.428, 13.541], [-10.102, -1.428, 13.541], [-1.443, 1.428, 13.541], [-4.33, 1.428, 13.541], [-7.216, -1.428, 11.372], [-10.102, -1.428, 11.372], [-1.443, 1.428, 11.372], [-4.33, 1.428, 11.372], [-7.216, 1.428, 11.372], [-10.102, 1.428, 11.372], [-1.443, 4.285, 11.372], [-4.33, 4.285, 11.372], [-5.773, 0.0, 11.448], [-8.659, 0.0, 11.448], [0.0, 2.857, 11.448], [-2.886, 2.857, 11.448], [-5.773, 2.857, 11.448], [-8.659, 2.857, 11.448], [0.0, 0.0, 11.448], [-2.886, 0.0, 11.448], [-5.773, 2.857, 9.283], [-8.659, 2.857, 9.283], [0.0, 0.0, 9.283], [-2.886, 0.0, 9.283], [-5.773, 0.0, 9.283], [-8.659, 0.0, 9.283], [0.0, 2.857, 9.283], [-2.886, 2.857, 9.283], [-4.33, 4.285, 9.252], [-7.216, -1.428, 9.252], [-10.102, -1.428, 9.252], [-1.443, 1.428, 9.252], [-4.33, 1.428, 9.252], [-7.216, 1.428, 9.252], [-10.102, 1.428, 9.252], [-1.443, 4.285, 9.252], [-4.33, 1.428, 7.231], [-7.216, 1.428, 7.231], [-10.102, 1.428, 7.231], [-1.443, 4.285, 7.231], [-4.33, 4.285, 7.231], [-7.216, -1.428, 7.231], [-10.102, -1.428, 7.231], [-1.443, 1.428, 7.231], [-2.886, 2.857, 7.0], [-5.773, 2.857, 7.0], [-8.659, 2.857, 7.0], [0.0, 0.0, 7.0], [-2.886, 0.0, 7.0], [-5.773, 0.0, 7.0], [-8.659, 0.0, 7.0], [0.0, 2.857, 7.0]]}, "structure_after_dft": {"cell_A": [[0.0, 5.714, 0.0], [-11.546, -2.857, 0.0], [0.0, 0.0, 31.235]], "symbols": ["W", "Se", "Se", "W", "Se", "Se", "W", "Se", "Se", "W", "Se", "Se", "W", "Se", "Se", "W", "Se", "Se", "W", "Se", "Se", "Ti", "Ti", "Ti", "Ti", "Ti", "Ti", "Ti", "Ti", "N", "N", "N", "N", "N", "N", "N", "N", "Ti", "Ti", "Ti", "Ti", "Ti", "Ti", "Ti", "Ti", "N", "N", "N", "N", "N", "N", "N", "N", "Ti", "Ti", "Ti", "Ti", "Ti", "Ti", "Ti", "Ti", "N", "N", "N", "N", "N", "N", "N", "N", "Ti", "Ti", "Ti", "Ti", "Ti", "Ti", "Ti", "Ti", "N", "N", "N", "N", "N", "N", "N", "N", "Ti", "Ti", "Ti", "Ti", "Ti", "Ti", "Ti", "Ti", "N", "N", "N", "N", "N", "N", "N", "N", "Ti", "Ti", "Ti", "Ti", "Ti", "Ti", "Ti", "Ti", "N", "N", "N", "N", "N", "N", "N", "N"], "positions_A": [[-10.085, 0.967, 22.463], [-10.084, 2.877, 24.124], [-10.083, 2.866, 20.806], [-6.795, 0.969, 22.463], [-6.78, 2.876, 24.126], [-6.764, 2.868, 20.801], [-8.429, 3.834, 22.461], [-8.438, 5.728, 24.133], [-8.446, 5.732, 20.787], [-3.499, 0.974, 22.462], [-3.48, 2.874, 24.13], [-3.462, 2.873, 20.793], [-5.124, 3.831, 22.462], [-5.143, 5.731, 24.13], [-5.162, 5.729, 20.793], [-0.194, 0.977, 22.461], [-0.186, 2.871, 24.132], [-0.179, 2.876, 20.787], [-1.829, 3.826, 22.463], [-1.843, 5.733, 24.126], [-1.859, 5.725, 20.802], [0.005, -0.002, 17.758], [-2.874, -0.001, 17.771], [-5.761, 0.0, 17.787], [-8.654, 0.001, 17.796], [-0.004, 2.858, 17.797], [-2.898, 2.857, 17.788], [-5.785, 2.856, 17.772], [-8.664, 2.856, 17.758], [-10.102, -1.427, 17.906], [-1.442, 1.429, 17.907], [-4.329, 1.428, 17.908], [-7.216, 1.426, 17.908], [-10.102, 1.425, 17.907], [-1.443, 4.282, 17.908], [-4.33, 4.284, 17.908], [-7.217, -1.428, 17.907], [-10.102, 1.428, 15.711], [-1.443, 4.285, 15.711], [-4.33, 4.285, 15.711], [-7.216, -1.428, 15.711], [-10.102, -1.428, 15.711], [-1.443, 1.428, 15.711], [-4.33, 1.428, 15.711], [-7.216, 1.428, 15.711], [-8.659, 2.857, 15.752], [-11.546, -2.857, 15.752], [-2.886, 0.0, 15.752], [-5.773, 0.0, 15.752], [-8.659, 0.0, 15.752], [-11.546, 0.0, 15.752], [-2.886, 2.857, 15.752], [-5.773, 2.857, 15.752], [-8.659, 0.0, 13.641], [-11.546, 0.0, 13.641], [-2.886, 2.857, 13.641], [-5.773, 2.857, 13.641], [-8.659, 2.857, 13.641], [-11.546, 2.857, 13.641], [-2.886, 0.0, 13.641], [-5.773, 0.0, 13.641], [-7.216, 1.428, 13.559], [-10.102, 1.428, 13.559], [-1.443, 4.285, 13.559], [-4.33, 4.285, 13.559], [-7.216, -1.428, 13.559], [-10.102, -1.428, 13.559], [-1.443, 1.428, 13.559], [-4.33, 1.428, 13.559], [-7.216, -1.428, 11.398], [-10.102, -1.428, 11.398], [-1.443, 1.428, 11.398], [-4.33, 1.428, 11.398], [-7.216, 1.428, 11.398], [-10.102, 1.428, 11.398], [-1.443, 4.285, 11.398], [-4.33, 4.285, 11.398], [-5.773, 0.0, 11.478], [-8.659, 0.0, 11.478], [0.0, 2.857, 11.478], [-2.886, 2.857, 11.478], [-5.773, 2.857, 11.478], [-8.659, 2.857, 11.478], [0.0, 0.0, 11.478], [-2.886, 0.0, 11.478], [-5.773, 2.857, 9.338], [-8.659, 2.857, 9.338], [0.0, 0.0, 9.338], [-2.886, 0.0, 9.338], [-5.773, 0.0, 9.338], [-8.659, 0.0, 9.338], [0.0, 2.857, 9.338], [-2.886, 2.857, 9.338], [-4.33, 4.285, 9.285], [-7.216, -1.428, 9.285], [-10.102, -1.428, 9.285], [-1.443, 1.428, 9.285], [-4.33, 1.428, 9.285], [-7.216, 1.428, 9.285], [-10.102, 1.428, 9.285], [-1.443, 4.285, 9.285], [-4.33, 1.428, 7.286], [-7.216, 1.428, 7.286], [-10.102, 1.428, 7.286], [-1.443, 4.285, 7.286], [-4.33, 4.285, 7.286], [-7.216, -1.428, 7.286], [-10.102, -1.428, 7.286], [-1.443, 1.428, 7.286], [-2.886, 2.857, 7.075], [-5.773, 2.857, 7.075], [-8.659, 2.857, 7.075], [0.0, 0.0, 7.075], [-2.886, 0.0, 7.075], [-5.773, 0.0, 7.075], [-8.659, 0.0, 7.075], [0.0, 2.857, 7.075]]}}], "notes_on_the_results": {"notes": ["in the slab's own method the sheet's conduction edge lies at +0.02 eV from the Fermi level, so with 0.1 eV of smearing electrons enter that band and hold the Fermi level there; the electron barrier uses HSE06's edge with its spin–orbit shift, which lies at +0.16 eV from that one", "some of the sheet's atoms lie about a bond's length from the contact's, so mixed states may lie in its gap"]}, "run_times": ["starting structure from the learned potential PET-MAD, 2 runs (101 to 117 atoms): 38 to 65 s each on 16 vCPUs (AMD EPYC, Intel Xeon).", "r²SCAN+rVV10 relaxation in our DFT code, 2 runs (101 to 117 atoms): 144 to 160 s each on 60 vCPUs (AMD EPYC).", "r²SCAN+rVV10 single point in our DFT code, 2 runs (101 to 117 atoms): 154 to 304 s each on 60 vCPUs (AMD EPYC).", "r²SCAN+rVV10 single points on the whole and its two parts in our DFT code, 2 runs (101 to 117 atoms): 114 to 137 s each on 60 vCPUs (AMD EPYC)."]}